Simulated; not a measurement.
{"formula": "Hf2AlN", "space_group": "R-3m", "property": "plasma frequency and Fermi velocity", "method": {"name": "r²SCAN", "program": "The DFT code and BoltzTraP2 26.3.1", "known_error": "In our tests on 28 metals, its plasma frequencies missed the measured ones by 13% in the median and were mostly too high, most of all in the magnets Fe and FeSn, at 1.7 and 2.6 times the measured."}, "notes": ["BoltzTraP2 interpolated the bands from 1008 irreducible k-points. The sums over the Fermi surface are at 300 K, without spin–orbit coupling. The plasma frequency is Drude's, unscreened. All electrons are taken to have one mean free path λ, which isn't calculated. Correlations that make electrons heavier are left out."], "caution": "The crystal's structure or ground state is in some doubt; see the notes after the results.", "structure": {"cell": {"a": 3.176, "c": 21.561}, "sites": [["Hf", "6c", 0, 0, 0.226], ["Al", "3a", 0, 0, 0], ["N", "3b", 0, 0, 0.5]], "relaxed_in": "r²SCAN", "starting_structure": "a calculated one from the Alexandria database"}, "values": {"plasma_frequency_eV": 4.46, "rms_fermi_velocity_1e5_m_per_s": 6.08, "resistivity_times_mean_free_path_1e-16_ohm_m2": 15.7, "lowest_plasma_frequency_eV": 4.45, "highest_plasma_frequency_eV": 4.47, "resistivity_times_mean_free_path_along_best_axis_1e-16_ohm_m2": 15.1, "resistivity_times_mean_free_path_along_worst_axis_1e-16_ohm_m2": 16.0}, "ground_state": {"method": "r²SCAN", "program": "dft", "energy_above_hull_meV_per_atom": 104, "magnetic_order": "none"}, "notes_on_the_results": {"notes": ["The plasma frequency is 4.47 eV in the ab plane and 4.45 along c, with a root mean square of 4.46. On their own k-mesh, these sums have 0.32 states per eV and atom at the Fermi level.", "The resistivity times λ is 16.0 × 10⁻¹⁶ Ω m² in the ab plane and 15.1 along c, with a harmonic mean of 15.7.", "The remaining notes are on the crystal's structure and ground state.", "Another structure of this formula, one built by analogy with a form of Ti₂AlN, in space group P6_3/mmc, lies 70 meV per atom below the crystal."]}, "run_times": {"this_property": ["r²SCAN single point with band energies, 4 runs (4 atoms, 784 k-points): from 11 s (bands at 144 k-points) to 17 s (bands at 306 k-points) on 4 vCPUs (AMD EPYC), summing to 58 s.", "r²SCAN single point with band energies (4 atoms, 784 k-points, bands at 1,008 k-points): 8 s on 16 vCPUs (AMD EPYC).", "BoltzTraP2, band interpolation and Boltzmann transport, 3 runs (4 atoms, 4 bands): from 8 s (144 irreducible k-points) to 13 s (1,008 irreducible k-points) on 4 vCPUs (AMD EPYC), summing to 30 s.", "Together these used 8.0 vCPU-minutes."]}}